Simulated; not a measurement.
{"formula": "LaUS3", "space_group": "Pnma", "property": "electric field gradients and quadrupole couplings", "method": {"name": "r²SCAN", "program": "dft", "known_error": "In our tests on 74 crystals, none a known magnet or with a U, 83 quadrupole couplings lay typically 10% from the measured ones, but small ones can be far off, and in four salts with nearly degenerate d orbitals Fe's Mössbauer splittings were mostly 1.6 to 3 times too large."}, "notes": ["The gradients are for atoms at rest. Vzz is the tensor's principal value of largest size. A coupling is the size of eQVzz/h, for the isotope's tabulated quadrupole moment Q (Stone, IAEA, INDC(NDS)-0833, 2021). A site's number counts its element's sites in the structure's order.", "Spin–orbit coupling is left out, which can move the gradients at and beside U. In our tests it moved some heavy elements' by next to nothing, and Bi's in Bi₂Se₃ by over half.", "The gradients are those of the magnetic state, whose order, uneven filling of the orbitals or slight distortion can give a site a gradient or an asymmetry that the structure's symmetry forbids. Where it makes a site's atoms differ, the largest is given. An NQR line leaves out the hyperfine field of that order, which would split it.", "The remaining notes are on the crystal's structure and ground state.", "A partly filled 5f shell has several states in r²SCAN, and a calculation can end in one that is up to 0.1 eV per atom above the lowest, with another gap and another ranking of the magnetic orders.", "The ground state's moments on uranium are the spins alone, without the orbital moments that spin–orbit coupling brings. The real moments on uranium, and their order, may be quite different, or they may vanish.", "r²SCAN puts the filled 5f levels of uranium too high and the empty ones too low, which can close a gap.", "r²SCAN can give a metal moments that are too large, or that the real one lacks, and can choose the wrong order."], "caution": "Some of these results are doubtful; see the notes after them.", "structure": {"cell": {"a": 7.548, "b": 4.07, "c": 15.653}, "sites": [["La", "4c", 0.1303, 0.25, 0.2032], ["U", "4c", 0.2642, 0.25, 0.9581], ["S", "4c", 0.0121, 0.25, 0.3963], ["S", "4c", 0.156, 0.25, 0.783], ["S", "4c", 0.3729, 0.25, 0.5636]], "relaxed_in": "r²SCAN", "starting_structure": "a calculated one from the Alexandria database"}, "values": {"sites": {"La": {"Vzz_1e21_V_per_m2": -8.97, "asymmetry": 0.13, "Vzz_axis": "along b", "isotope": "139La", "quadrupole_coupling_size_MHz": 44.7, "highest_NQR_line_MHz": 9.56}, "U": {"Vzz_1e21_V_per_m2": null}, "S1": {"Vzz_1e21_V_per_m2": -2.88, "asymmetry": 0.17, "isotope": "33S", "quadrupole_coupling_size_MHz": 4.83, "highest_NQR_line_MHz": 2.43}, "S2": {"Vzz_1e21_V_per_m2": 2.43, "asymmetry": 0.52, "isotope": "33S", "quadrupole_coupling_size_MHz": 4.08, "highest_NQR_line_MHz": 2.13}, "S3": {"Vzz_1e21_V_per_m2": 1.7, "asymmetry": 0.85, "isotope": "33S", "quadrupole_coupling_size_MHz": 2.85, "highest_NQR_line_MHz": 1.59}}}, "ground_state": {"method": "r²SCAN", "program": "dft", "energy_above_hull_meV_per_atom": 0, "magnetic_order": "antiferromagnetic", "kind_of_order_is_decided_in_this_method": false}, "notes_on_the_results": {"notes": ["In 10²¹ V/m², Vzz comes out as −12.7 (asymmetry 0.60) at U. That isn't given as a value, since the f shell may be partly filled, and this calculation can't be relied on for which of its orbitals are filled.", "At S1, S2 and S3, a coarser mesh of k-points may change the gradient by up to a quarter, or by 0.04 × 10²¹ V/m² where it is small.", "Where the asymmetry is near 1, Vzz's sign and axis say little.", "The remaining notes are on the crystal's structure and ground state.", "The magnetic order is undecided, since the lowest states are too close to rank with confidence.", "The ground state's bands, in r²SCAN, touch or overlap only slightly, and that functional can close a real gap."]}, "run_times": {"this_property": ["r²SCAN single point with electric field gradients, 2 runs (40 atoms, spin-polarised): 14 min (126 k-points) and 24 min (56 k-points) on 16 vCPUs (Intel Xeon)."]}}